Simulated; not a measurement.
{"material": "amorphous Si₈₇Li₁₃ oxide", "family": "silicate glasses and oxynitrides", "design": {"base": "Si", "second": "Li", "second_percent": 13, "third": null, "third_percent": 0, "fourth": null, "fourth_percent": 0, "nitrogen": 0}, "nominal_atomic_percent": {"Li": 4.63, "O": 64.35, "Si": 31.02}, "method": "One cell of this glass, which learned potentials quenched from the melt and DFT then relaxed. One cell's values scatter about the glass's. Springs kept the hot anions from pairing. So fast a quench leaves more disorder than a real glass has, and the composition may really crystallise or unmix. VASP then calculated the cells in r²SCAN+rVV10 at one k-point, without spin. A cell counts as relaxed if no force is over 0.15 eV/Å. A learned potential proposes how the ions follow a strain or a field, and directions in which it slides are pinned. That can leave one cell's modulus a fifth too high. The moduli are Voigt's averages, an upper bound. Neighbours are counted within 1.32 times the cation's usual distance to its three nearest anions, and their means are over the cations. The mean bond length averages each kind of bond's median. The formation energy is from the elements' crystals and molecules, whose runs had their own cutoff and k-meshes, with no correction. The electrons' responses are plain r²SCAN's. The spectrum is of independent electrons on a finer mesh, with the empty bands raised by HSE06's shift. Tauc's line is fitted where α is 30,000 to 200,000 per cm, and no gap is given where it ends well below the cells' lowest transitions. The index is at 633 nm, from ε∞ in a finite field, with that spectrum's dispersion.", "check_against_measurements": {"summary": "Against measurements on dense films and bulk glasses of oxides and oxynitrides, this method's mean error, and its root-mean-square error in a change, were: density 1% low and 5% (45 cases); Young's modulus 18% low and 21% (29 cases); index 1% high and 3% (34 cases); dielectric constant κ 3% low and 37% (76 cases); Tauc gap 13% low and 23% (31 cases, and 1 with no value). Over amorphous materials of all sorts, they were 1% high and 2% for 50 bond lengths, and 1% high and 13% for 53 coordination numbers. No formation energy or thermal conductivity was compared.", "properties": {"density": {"bar": "met", "least_change_taken_as_resolved": "12%"}, "Young's modulus": {"bar": "missed, with an error in a change of 21% (23% among films), against a bar of 11% and 64% for predicting no change", "least_change_taken_as_resolved": "26%"}, "refractive index": {"bar": "missed, with an error in a change of 4.1% among films, against a bar of 3.5% and 19% for predicting no change", "least_change_taken_as_resolved": "7%"}, "dielectric constant κ": {"bar": "missed, with an error in a change of 37% (45% among films), against a bar of 15% and 90% for predicting no change", "least_change_taken_as_resolved": "45%"}, "Tauc gap": {"bar": "missed, with an error in a change of 23%, against a bar of 9% and 39% for predicting no change", "least_change_taken_as_resolved": "26%"}, "mean bond length": {"bar": "missed, with an error in a change of 2.7% among films, against a bar of 2% and 22% for predicting no change", "least_change_taken_as_resolved": "4%"}, "mean coordination number": {"bar": "missed, with an error in a change of 13% (15% among films), against a bar of 10% and 69% for predicting no change", "least_change_taken_as_resolved": "17%"}}}, "atoms_in_the_cell": {"Li": 4, "O": 64, "Si": 31}, "density_g_per_cm3": 2.34, "youngs_modulus_gpa": 77.052, "mean_coordination": 3.943, "mean_bond_length_angstrom": 1.661, "formation_energy_ev_per_atom": -2.94, "static_dielectric_constant": 4.524, "refractive_index": 1.497, "tauc_gap_ev": 7.302, "bulk_modulus_gpa": 41.84, "shear_modulus_gpa": 32.291, "electronic_dielectric_constant": 2.214, "hse06_gap_between_levels_at_gamma_ev": 4.529, "failures": [], "structure_from_the_learned_potential": {"cubic_cell_side_angstrom": 11.064, "positions_angstrom": {"Li": [[1.11, 4.115, 2.301], [3.975, 5.638, 8.52], [2.052, 1.803, 1.097], [10.576, 4.914, 10.941]], "O": [[0.631, 2.351, 2.043], [3.906, 6.387, 4.827], [7.865, 4.468, 9.17], [4.373, 1.94, 6.088], [5.423, 4.411, 4.173], [8.518, 9.866, 11.001], [9.152, 4.073, 6.907], [4.685, 0.232, 4.237], [10.744, 0.799, 3.974], [2.269, 7.158, 2.793], [6.745, 0.054, 1.557], [10.183, 0.215, 1.503], [10.469, 7.388, 3.862], [9.101, 2.348, 2.643], [3.86, 2.507, 3.444], [2.88, 2.844, 10.639], [1.249, 4.745, 0.494], [5.882, 5.682, 8.183], [8.691, 1.446, 6.836], [7.871, 10.077, 6.093], [0.424, 2.928, 5.295], [5.842, 3.795, 10.245], [2.687, 3.795, 6.373], [6.445, 6.308, 5.634], [0.336, 0.579, 6.5], [6.753, 3.142, 7.38], [2.759, 1.82, 8.208], [6.324, 5.918, 0.686], [7.858, 3.008, 4.906], [10.155, 8.592, 1.539], [1.914, 4.791, 9.008], [5.975, 9.871, 10.325], [0.994, 7.164, 8.46], [7.725, 0.571, 4.085], [1.675, 4.992, 4.258], [6.659, 8.46, 1.227], [4.217, 9.158, 5.717], [2.214, 1.049, 4.783], [0.596, 5.194, 6.717], [8.335, 6.829, 2.35], [6.057, 8.131, 7.428], [2.347, 0.406, 10.56], [7.062, 0.162, 8.383], [10.325, 5.314, 8.958], [4.54, 3.723, 8.188], [10.717, 9.135, 5.881], [1.215, 9.356, 3.727], [1.566, 7.376, 5.329], [0.14, 9.944, 10.635], [3.814, 5.351, 10.647], [8.754, 9.241, 3.646], [6.493, 2.547, 2.745], [4.806, 1.1, 9.696], [3.861, 9.117, 3.13], [4.688, 4.071, 1.606], [5.808, 6.759, 3.082], [2.442, 8.849, 9.957], [8.287, 6.509, 7.54], [1.274, 9.663, 7.832], [3.42, 7.87, 7.802], [9.652, 10.361, 7.946], [6.308, 9.301, 4.178], [4.635, 10.212, 8.071], [2.105, 9.561, 1.312]], "Si": [[8.089, 2.901, 6.492], [6.237, 4.078, 8.654], [7.679, 10.099, 4.475], [11.009, 10.196, 7.074], [3.245, 1.517, 9.725], [7.798, 2.078, 3.562], [0.72, 5.603, 8.263], [5.156, 3.368, 2.977], [6.703, 6.673, 7.189], [6.968, 9.939, 0.577], [2.403, 6.472, 4.27], [9.369, 8.0, 2.824], [0.405, 8.344, 4.719], [4.776, 9.709, 4.299], [8.28, 11.033, 7.34], [9.955, 9.95, 0.635], [2.429, 4.447, 10.555], [2.352, 8.811, 2.698], [6.783, 7.006, 1.815], [5.669, 10.883, 9.141], [5.432, 5.986, 4.427], [5.234, 4.795, 0.266], [4.623, 8.845, 7.233], [1.313, 4.2, 5.664], [3.644, 2.813, 7.236], [8.893, 5.096, 8.135], [10.461, 1.459, 2.493], [3.762, 1.446, 4.67], [0.658, 1.321, 5.12], [2.023, 8.394, 8.474], [1.735, 9.97, 10.869]]}}, "structure_relaxed_by_dft": {"cubic_cell_side_angstrom": 11.09, "positions_angstrom": {"Li": [[1.125, 4.163, 2.306], [3.978, 5.669, 8.51], [1.798, 1.838, 0.893], [10.591, 4.926, 10.931]], "O": [[0.546, 2.424, 2.037], [3.934, 6.407, 4.809], [7.872, 4.494, 9.156], [4.38, 1.912, 6.133], [5.511, 4.475, 4.083], [8.574, 9.914, 10.996], [9.167, 4.057, 6.909], [4.695, 0.265, 4.22], [10.774, 0.813, 3.972], [2.284, 7.185, 2.783], [7.022, 10.926, 1.857], [10.273, 0.222, 1.485], [10.504, 7.395, 3.877], [9.044, 2.27, 2.642], [3.836, 2.593, 3.544], [2.83, 2.856, 10.624], [1.255, 4.779, 0.472], [5.888, 5.692, 8.153], [8.683, 1.433, 6.857], [7.895, 10.043, 6.145], [0.45, 2.936, 5.294], [5.869, 3.785, 10.237], [2.715, 3.812, 6.359], [6.467, 6.345, 5.613], [0.326, 0.581, 6.503], [6.756, 3.144, 7.376], [2.723, 1.844, 8.203], [6.354, 5.842, 0.73], [7.864, 3.01, 4.9], [10.149, 8.632, 1.571], [1.932, 4.84, 9.006], [5.999, 10.119, 10.518], [0.971, 7.195, 8.45], [7.739, 0.569, 4.258], [1.696, 5.019, 4.25], [6.725, 8.385, 1.051], [4.214, 9.283, 5.792], [2.221, 1.032, 4.805], [0.614, 5.211, 6.706], [8.351, 6.845, 2.373], [6.062, 8.146, 7.437], [2.344, 0.394, 10.541], [7.07, 0.135, 8.409], [10.349, 5.316, 8.938], [4.543, 3.731, 8.201], [10.766, 9.15, 5.907], [1.198, 9.376, 3.715], [1.596, 7.408, 5.327], [0.164, 9.932, 10.675], [3.842, 5.338, 10.666], [8.768, 9.225, 3.718], [6.429, 2.435, 2.793], [4.797, 1.169, 9.665], [3.852, 9.146, 3.2], [4.693, 3.986, 1.571], [5.819, 6.855, 3.058], [2.446, 8.834, 9.98], [8.306, 6.517, 7.518], [1.284, 9.704, 7.862], [3.415, 7.884, 7.806], [9.686, 10.397, 7.974], [6.296, 9.31, 4.251], [4.648, 10.181, 8.223], [2.154, 9.599, 1.312]], "Si": [[8.094, 2.891, 6.489], [6.246, 4.091, 8.642], [7.681, 10.095, 4.518], [11.039, 10.226, 7.094], [3.225, 1.532, 9.714], [7.764, 2.017, 3.593], [0.72, 5.628, 8.252], [5.151, 3.36, 2.984], [6.719, 6.694, 7.174], [7.07, 9.95, 0.662], [2.426, 6.5, 4.264], [9.384, 8.013, 2.86], [0.412, 8.362, 4.73], [4.776, 9.766, 4.347], [8.295, 11.037, 7.364], [9.996, 9.975, 0.64], [2.434, 4.475, 10.554], [2.361, 8.842, 2.705], [6.812, 6.999, 1.788], [5.689, 10.955, 9.214], [5.467, 6.041, 4.39], [5.254, 4.751, 0.259], [4.631, 8.878, 7.287], [1.336, 4.216, 5.652], [3.646, 2.824, 7.247], [8.912, 5.105, 8.119], [10.451, 1.467, 2.499], [3.764, 1.459, 4.7], [0.664, 1.325, 5.125], [2.019, 8.413, 8.483], [1.762, 9.973, 10.889]]}}, "run_times": ["melt and quench on the learned potential PET-MAD-S 1.6 (with VASP's single points, to correct its pressure), 6 runs (99 to 102 atoms): 6,910 to 7,664 s each on 4 vCPUs (AMD EPYC).", "r²SCAN+rVV10 relaxation in VASP, 6 runs (99 to 102 atoms): 218 to 814 s each on 16 vCPUs (AMD EPYC, Intel Xeon).", "r²SCAN response to a field in VASP, 4 runs (99 to 102 atoms): 587 to 1,632 s each on 16 vCPUs (AMD EPYC, Intel Xeon).", "r²SCAN response to a field in VASP (again, by damped steps, as the Born charges had missed their sum rule), 4 runs (99 to 102 atoms): 916 to 2,274 s each on 16 vCPUs (AMD EPYC, Intel Xeon).", "r²SCAN+rVV10 force constants in VASP, 4 runs (99 to 102 atoms): 492 to 1,027 s each on 16 vCPUs (AMD EPYC, Intel Xeon).", "r²SCAN+rVV10 elastic constants in VASP, 6 runs (99 to 102 atoms): 599 to 1,128 s each on 16 vCPUs (AMD EPYC, Intel Xeon).", "HSE06 levels in VASP, 4 runs (99 to 102 atoms): 113 to 153 s each on 16 vCPUs (AMD EPYC, Intel Xeon).", "r²SCAN optical spectrum in VASP, 4 runs (99 to 102 atoms): 320 to 1,031 s each on 16 vCPUs (AMD EPYC, Intel Xeon)."]}